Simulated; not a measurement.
{"formula": "YThPd2", "space_group": "Amm2", "property": "Bader charges", "method": {"name": "r²SCAN, with Bader's analysis of the density", "program": "our DFT code", "known_error": "In our tests on over 100 crystals, our DFT code's and VASP's mean charges of an element differed by 0.01 e in the median, and by about 0.3 e at most, in perchlorates, where our DFT code's match a calculation with all the electrons."}, "notes": ["A Bader charge is not an oxidation state: in a salt it's usually smaller, and in an alloy it also counts how the atoms share the space.", "Our own script averages the atoms' charges, and gives any maximum of the density on a bond between two like atoms of a non-metal or metalloid to those atoms.", "Electrons between the atoms, as in an electride, count as an atom's unless the density has a maximum there.", "The values leave out spin–orbit coupling."], "values": {"mean_charges_e": {"Y": 1.67, "Th": 1.55, "Pd": -1.61}, "mean_basin_volumes_Å3": {"Y": 16.2, "Th": 24.0, "Pd": 26.8}}, "structure": {"cell": {"a": 4.557, "b": 3.79, "c": 10.853}, "sites": [["Y", "2a", 0, 0, 0], ["Th", "2b", 0.5, 0, 0.2733], ["Pd", "2a", 0, 0, 0.7266], ["Pd", "2b", 0.5, 0, 0.5494]], "relaxed_in": "r²SCAN", "starting_structure": "a calculated one from the Alexandria database"}, "ground_state": {"method": "r²SCAN", "program": "our DFT code", "energy_above_hull_meV_per_atom": 0, "magnetic_order": "none"}, "run_times": {"this_property": ["Our DFT code, r²SCAN single point with Bader charges (4 atoms, 2,160 k-points): 87 s on 4 vCPUs (Intel Xeon)."]}}